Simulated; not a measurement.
{"formula": "LaMoO4", "space_group": "Cmcm", "property": "lattice thermal conductivity", "of": {"temperature_K": 600}, "method": {"name": "the phonons' Boltzmann equation with three-phonon, four-phonon and isotope scattering but none by spins, and wave-like tunnelling between branches, on forces from r²SCAN+U", "program": "The DFT code, phono3py 4.13 and FourPhonon 1.3, with our own scripts for the force constants", "known_error": "In our test of r²SCAN near 300 K on 7 crystals with such strongly damped phonons, it was typically a factor of 1.4 from the measured value, and mostly too low. None of those was a metal or a magnet, or held hydrogen."}, "notes": ["The crystal is taken as perfectly ordered, and any mixing of its elements on one kind of site, as in a solid solution, would usually lower the conductivity, and greatly if their masses differ widely.", "The conductivity is a mean over directions, for the perfect lattice as it is at 0 K, whether or not that survives to this temperature.", "The force constants were fitted to the forces in 58 randomly displaced supercells, with Born charges found by perturbation theory with PBEsol+U, on the crystal as relaxed in that, with a U of 4.38 eV on Mo.", "The strongest bonds set the cubic forces' share, which says little of a loosely held atom.", "The carriers' medians are weighted by the heat that each mode carries, and that of the free path needn't be the product of the other two. These medians follow whichever modes still carry the heat, so more scattering can raise them.", "The carriers' speed along a direction is only its part that way, and the figures that name no direction are of the mean.", "Branches are counted from the lowest at each wavevector.", "The phonons' mesh has 650 wavevectors, and a listed mode's share of the heat is that of all its equivalent wavevectors together. The modes nearest Γ also stand for the longer waves that the mesh misses, so their shares, and those of the lowest frequencies, depend on the mesh.", "Tunnelling between branches is in the conductivity, and is left out of the shares of the heat and of the medians.", "An element's sites are numbered in the order in which the structure lists them.", "The heat capacity and the diffusivity too are the vibrations' alone.", "Wavevectors q are in the reciprocal axes of the conventional cell. After ≡ comes the shortest equivalent one.", "The remaining notes are on the crystal's structure and ground state.", "The gap in r²SCAN+U may be too narrow, but a U on Mo or W can also open a gap in a crystal that is really a metal.", "r²SCAN+U can choose the wrong magnetic order, or give one to a crystal that really has none.", "A U can give moments to a compound with one d electron that really has none, as it does the metal SrVO₃, and VO₂, whose ions really pair."], "caution": "Some of these results are doubtful; see the notes after them.", "values": {"conductivity_W_per_m_K": 2.7, "conductivity_by_axis_W_per_m_K": {"a": 4.3, "b": 1.5, "c": 2.2}, "isotopically_pure_conductivity_W_per_m_K": 2.7, "conductivity_in_100_nm_grains_W_per_m_K": 2.3, "conductivity_by_axis_within_one_100_nm_grain_W_per_m_K": {"a": 3.8, "b": 1.3, "c": 1.8}, "frequency_below_which_heat_is_carried_in_100_nm_grains_cm-1": {"50%": 78, "90%": 535}, "percent_of_heat_by_the_lowest_three_branches_in_100_nm_grains": 50, "lattice_thermal_diffusivity_mm2_per_s": 1.1, "isochoric_heat_capacity_MJ_per_m3_K": 2.53, "heat_carriers": {"median_free_path_nm": 7.9, "median_speed_km_per_s": 2.9, "median_lifetime_ps": 2.9, "percent_of_heat_capacity_that_carries_half_the_heat": 1.4}, "heat_carriers_along_the_best_direction": {"median_speed_km_per_s": 2.6, "median_lifetime_ps": 1.8, "percent_of_heat_capacity_that_carries_half_the_heat": 1.6}, "heat_carriers_along_the_worst_direction": {"median_speed_km_per_s": 1.8, "median_lifetime_ps": 3.3, "percent_of_heat_capacity_that_carries_half_the_heat": 0.43}, "frequency_below_which_heat_is_carried_cm-1": {"50%": 61, "90%": 479}, "percent_of_heat_by_frequency_cm-1": {"0 to 100": 64, "100 to 200": 13, "200 to 300": 5, "300 to 400": 3, "400 to 500": 6, "500 to 600": 2, "600 to 700": 4, "over 700": 3}, "percent_of_heat_by_branch": {"1": 23, "2": 19, "3": 16, "4": 3, "5": 5, "6": 3, "7 to 36": 31}, "modes_that_carry_the_most_heat": [{"branch": 2, "at": "q = (0, 0, 1/5)", "equivalent_wavevectors": 2, "frequency_cm-1": 27, "speed_km_per_s": 3.4, "lifetime_ps": 40, "percent_of_heat": 3.3}, {"branch": 2, "at": "q = (1/13, 0, 0)", "equivalent_wavevectors": 2, "frequency_cm-1": 23, "speed_km_per_s": 3.3, "lifetime_ps": 42, "percent_of_heat": 2.5}, {"branch": 3, "at": "q = (1/13, 1/5, 0)", "equivalent_wavevectors": 4, "frequency_cm-1": 44, "speed_km_per_s": 5.2, "lifetime_ps": 8.8, "percent_of_heat": 2.3}, {"branch": 3, "at": "q = (1/13, 0, 1/5)", "equivalent_wavevectors": 4, "frequency_cm-1": 55, "speed_km_per_s": 5.3, "lifetime_ps": 6.7, "percent_of_heat": 2.0}, {"branch": 3, "at": "q = (1/13, 0, 0)", "equivalent_wavevectors": 2, "frequency_cm-1": 40, "speed_km_per_s": 6.0, "lifetime_ps": 9.7, "percent_of_heat": 1.9}, {"branch": 1, "at": "q = (1/13, 0, 0)", "equivalent_wavevectors": 2, "frequency_cm-1": 13, "speed_km_per_s": 2.3, "lifetime_ps": 61, "percent_of_heat": 1.8}, {"branch": 1, "at": "q = (1/13, 1/5, 1/5)", "equivalent_wavevectors": 8, "frequency_cm-1": 27, "speed_km_per_s": 2.4, "lifetime_ps": 17, "percent_of_heat": 1.8}, {"branch": 1, "at": "q = (0, 1/5, 0)", "equivalent_wavevectors": 2, "frequency_cm-1": 11, "speed_km_per_s": 1.7, "lifetime_ps": 120, "percent_of_heat": 1.8}], "heat_capacity_weighted_anharmonic_linewidth_percent_of_frequency": 7.3, "cubic_forces_at_classical_thermal_displacements_percent_of_harmonic": 23, "four_phonon_percent_of_heat_carrying_phonons_scattering": 13, "tunnelling_percent_of_conductivity": 18}, "structure": {"cell": {"a": 3.953, "b": 10.797, "c": 8.573}, "sites": [["La", "4a", 0, 0, 0], ["Mo", "4c", 0, 0.2988, 0.25], ["O", "4c", 0, 0.134, 0.25], ["O", "4c", 0, 0.8479, 0.25], ["O", "8f", 0, 0.3808, 0.0564]], "relaxed_in": "r²SCAN+U (U = 2.7 eV on Mo)", "starting_structure": "a calculated one from the Alexandria database"}, "ground_state": {"method": "r²SCAN+U", "program": "dft", "energy_above_hull_meV_per_atom": 54, "magnetic_order": "antiferromagnetic"}, "notes_on_the_results": {"notes": ["Those differ slightly, which adds to the error of any difference between the runs, and can by itself fail a check.", "The forces are those of the antiferromagnetic state that was calculated, at 0 K. Its spins or orbitals then have less symmetry than the crystal, so the fit averages the force constants over their domains, and misses the harmonic forces by 1.1%. Heat that the spins carry is left out, and so is their scattering of phonons. That scattering would lower the lattice's part, above all where the spins are disordered. In our test at 300 K, MnF₂, MnO and MnTe, and NiO and Fe₂O₃ with a U, came out at 0.7 to 1.4 times their measured conductivities, but Cr₂O₃ at 3.4 times.", "The conductivity would be 16% higher without four-phonon scattering, and 1% lower in the relaxation-time approximation.", "Our own correction for the longest sound waves, which phono3py's mesh samples poorly, gives 9% of the conductivity.", "The grains' walls are taken to scatter every phonon. The conductivity in grains includes 0.50 W/(m K) of tunnelling, which was calculated again with the walls' scattering added to the modes' widths. The values by axis within one grain include tunnelling.", "Tunnelling isn't calculated again for the mean values without four-phonon scattering and with one isotope of each element, but is held at 0.50 W/(m K).", "By the fitted force constants, the lowest optical mode at Γ is 81 cm⁻¹, moving the atoms mostly along b, with 72% of its kinetic energy on La and 28% on O (27% on O3); and the lowest mode of the waves that double the cell, at the zone-boundary point q = (1, 0, 0) ≡ (0, 1, 0), is 37 cm⁻¹, moving the atoms mostly along a, with 50% of its kinetic energy on La, 33% on Mo and 17% on O (11% on O3). Under 40 cm⁻¹ the fit can be off by tens of cm⁻¹, and can hide a weak instability. A mode can be low because its atoms are heavy, so these shares needn't show which atom is held most loosely.", "At 600 K its phonons are strongly damped. Heat then also shifts their frequencies, which is left out, and can change the value by a third or more.", "A separate calculation of its harmonic spectrum, by frozen waves, found no imaginary mode at its own wavevectors.", "The remaining notes are on the crystal's structure and ground state.", "The crystal's relaxation began in space group P2_1/c with 24 atoms in the primitive cell, and ended within 0.03 Å of the higher symmetry of space group Cmcm.", "Another structure of this formula, one from Alexandria in space group C2/c, lies 44 meV per atom below the crystal."]}, "run_times": {"this_property": ["Drawing of randomly displaced supercells: 2 s on 4 vCPUs (Intel Xeon).", "r²SCAN+U single point, 58 runs (spin-polarised): from 32 s (72 atoms, 4 k-points) to 7.0 min (120 atoms, 2×2×2 k-mesh) on 16 vCPUs, summing to 2.1 h.", "r²SCAN+U single point, 4 runs (6 k-points, spin-polarised): from 5.2 min (96 atoms) to 15 min (120 atoms) on 16 vCPUs (Intel Xeon), summing to 36 min.", "PBEsol+U single point, 4 runs (24 atoms, spin-polarised): from 44 s (20 k-points, light settings) to 84 s (24 k-points) on 4 vCPUs (Intel Xeon), summing to 3.9 min.", "PBEsol+U search for the lowest filling of the orbitals, 2 runs (24 atoms, 6 k-points, spin-polarised, light settings): 30 s to 2.8 min each on 4 vCPUs (Intel Xeon).", "PBEsol+U relaxation, 2 runs (24 atoms, spin-polarised): 24 s (120 k-points, 2 steps) and 31 s (24 k-points, 9 steps) on 16 vCPUs.", "PBEsol+U single point with band energies, 3 runs (24 atoms, 120 k-points, spin-polarised): from 19 s (bands at 15 k-points) to 95 s (bands at 109 k-points) on 16 vCPUs, summing to 2.3 min.", "PBEsol+U DFPT permittivity and Born charges with their ground state (24 atoms, 48 k-points, further k-points of its own for the field's response, spin-polarised): 96 s on 16 vCPUs (Intel Xeon).", "phono3py and FourPhonon, phonon Boltzmann transport with three-phonon scattering and randomly sampled four-phonon processes, after a fit of force constants to given forces (12 atoms, 650 three-phonon q-points): 2.7 min on 16 vCPUs (Intel Xeon).", "Together these used 45 vCPU-hours."]}}